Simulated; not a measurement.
{"formula": "La2MgGa6", "space_group": "P-3m1", "property": "Bader charges", "method": {"name": "r²SCAN, with Bader's analysis of the density", "program": "our DFT code", "known_error": "In our tests on over 100 crystals, our DFT code's and VASP's mean charges of an element differed by 0.01 e in the median, and by about 0.3 e at most, in perchlorates, where our DFT code's match a calculation with all the electrons."}, "notes": ["A Bader charge is not an oxidation state: in a salt it's usually smaller, and in an alloy it also counts how the atoms share the space.", "Our own script averages the atoms' charges, and gives any maximum of the density on a bond between two like atoms of a non-metal or metalloid to those atoms.", "Electrons between the atoms, as in an electride, count as an atom's unless the density has a maximum there."], "values": {"mean_charges_e": {"La": 1.35, "Mg": 1.49, "Ga": -0.7}, "mean_basin_volumes_Å3": {"La": 23.3, "Mg": 6.9, "Ga": 22.8}}, "structure": {"cell": {"a": 6.115, "c": 5.886}, "sites": [["La", "2d", "1/3", "2/3", 0.1532], ["Mg", "1a", 0, 0, 0], ["Ga", "6i", 0.1823, 0.8177, 0.6558]], "relaxed_in": "r²SCAN", "starting_structure": "a calculated one from the Alexandria database"}, "ground_state": {"method": "r²SCAN", "program": "our DFT code", "energy_above_hull_meV_per_atom": 41, "magnetic_order": "none"}, "run_times": {"this_property": ["Our DFT code, r²SCAN single point with Bader charges (9 atoms, 576 k-points): 32 s on 4 vCPUs (AMD EPYC)."]}}